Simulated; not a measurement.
{"formula": "KPbO2", "space_group": "P-1", "property": "Bader charges", "method": {"name": "r²SCAN, with Bader's analysis of the density", "program": "our DFT code", "known_error": "In our tests on over 100 crystals, our DFT code's and VASP's mean charges of an element differed by 0.01 e in the median, and by about 0.3 e at most, in perchlorates, where our DFT code's match a calculation with all the electrons."}, "notes": ["Sites are numbered by element in the order of the structure's list, and are given only where an element's atoms differ by 0.05 e or more.", "A Bader charge is not an oxidation state: in a salt it's usually smaller, and in an alloy it also counts how the atoms share the space.", "Our own script averages the atoms' charges, and gives any maximum of the density on a bond between two like atoms of a non-metal or metalloid to those atoms.", "The values leave out spin–orbit coupling.", "The remaining notes are on the crystal's structure and ground state.", "A measured crystal that otherwise matches it is reported with a distortion to a lower symmetry, which the calculated one lacks.", "The gap in r²SCAN is typically 20 to 30% too narrow, by our tests."], "values": {"mean_charges_e": {"K": 0.83, "Pb": 1.59, "O": -1.21}, "charges_of_unlike_sites_e": {"Pb1": 1.19, "Pb2": 1.99}, "mean_basin_volumes_Å3": {"K": 19.0, "Pb": 20.5, "O": 15.7}}, "structure": {"cell": {"a": 6.463, "b": 6.992, "c": 7.503, "alpha": 117.31, "beta": 94.05, "gamma": 104.98}, "sites": [["K", "2i", 0.0231, 0.2467, 0.2468], ["K", "2i", 0.4682, 0.7486, 0.4943], ["Pb", "2i", 0.0616, 0.2676, 0.7564], ["Pb", "2i", 0.4912, 0.7593, 0.999], ["O", "2i", 0.2768, 0.5277, 0.6971], ["O", "2i", 0.2857, 0.4761, 0.0667], ["O", "2i", 0.2896, 0.0692, 0.7066], ["O", "2i", 0.3116, 0.0091, 0.0972]], "relaxed_in": "r²SCAN", "starting_structure": "a measured one from the Crystallography Open Database"}, "ground_state": {"method": "r²SCAN", "program": "our DFT code", "energy_above_hull_meV_per_atom": 0, "magnetic_order": "none"}, "notes_on_the_results": {"notes": ["The remaining notes are on the crystal's structure and ground state.", "The crystal's relaxation began in space group P-1 with 32 atoms in the primitive cell, and ended within 0.03 Å of a smaller cell in that group."]}, "run_times": {"this_property": ["Our DFT code, r²SCAN single point with Bader charges (16 atoms, 150 k-points): 13 s on 16 vCPUs (AMD EPYC)."]}}